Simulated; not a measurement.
{"formula": "BaLa2In2Se7", "space_group": "Pbam", "property": "relaxed structure and ground state", "method": {"name": "rev-vdW-DF2", "program": "VASP 6.6.1", "in_general": "The crystal is relaxed with density functional theory in VASP, a plane-wave PAW code, using rev-vdW-DF2, a nonlocal van der Waals functional, with spin. DFT starts from a learned potential's guess (PET-MAD or PET-OMat) where that lies near the starting structure, and from the starting structure too where the guess goes far. A few collinear magnetic orders are tried wherever a moment survives, and the relaxation keeps the starting symmetry unless such an order lowers it. All this is at 0 K, for perfectly ordered crystals, without zero-point energy, spin–orbit coupling or a Hubbard U. VASP gives the energies, forces and stresses, and our own optimiser moves the atoms and the cell, with the stress corrected for the finite cutoff."}, "structure": {"cell": {"a": 12.13, "b": 12.936, "c": 4.209}, "sites": [["Ba", "2a", 0, 0, 0], ["La", "4g", 0.1188, 0.3568, 0], ["In", "4h", 0.2136, 0.6215, 0.5], ["Se", "2d", 0, 0.5, 0.5], ["Se", "4g", 0.1399, 0.7208, 0], ["Se", "4h", 0.0773, 0.1944, 0.5], ["Se", "4h", 0.2098, 0.9332, 0.5]], "relaxed_in": "rev-vdW-DF2", "starting_structure": "a calculated one from the Open Quantum Materials Database", "before_relaxation": {"space_group": "Pbam", "cell": {"a": 12.231, "b": 13.044, "c": 4.237}, "sites": [["Ba", "2a", 0, 0, 0], ["La", "4g", 0.117, 0.3579, 0], ["In", "4h", 0.215, 0.6214, 0.5], ["Se", "2d", 0, 0.5, 0.5], ["Se", "4g", 0.1415, 0.7184, 0], ["Se", "4h", 0.0779, 0.1959, 0.5], ["Se", "4h", 0.2113, 0.9338, 0.5]]}}, "values": {"volume_Å3_per_atom": 27.52, "density_g_per_cm3": 6.02, "formation_energy_eV_per_atom": -1.484, "band_gap_eV": 0.63, "least_direct_gap_eV": 0.63, "magnetic_order": "none"}, "notes_on_the_results": {"notes": ["Relaxed BaLa₂In₂Se₇: space group Pbam, 24 atoms in the primitive cell, 27.52 Å³ per atom, 6.02 g/cm³", "Neighbours: Ba has 10 Se (8 at 3.41 and 2 at 3.99 Å). La has 8 Se at 3.02 to 3.42 Å. In has 5 Se at 2.61 to 3.03 Å. Se1 has 2 In at 3.03 Å and 4 La at 3.15 Å. Se2 has 2 In at 2.62 Å (107° apart), 2 La at 3.29 and 3.42 Å and 1 Ba at 3.99 Å. Se3 and Se4 have 1 In at 2.61 to 2.71 Å, 2 La at 3.02 to 3.12 Å and 2 Ba at 3.41 Å.", "Formation energy: −1.484 eV per atom, from bcc Ba (space group Im-3m), double hcp La (space group P6_3/mmc), tetragonal In (space group I4/mmm) and trigonal Se (space group P3_121).", "Magnetism: no moments survive from a start with parallel spins.", "Band gap (rev-vdW-DF2): 0.63 eV, direct, at Γ."]}, "run_times": {"this_calculation": ["The learned potential PET-MAD, first guess at the structure, which DFT may not use (24 atoms): 11 s on 4 vCPUs (AMD EPYC).", "VASP, rev-vdW-DF2 single point, 2 runs (24 atoms): 2.1 min (6 k-points, spin-polarised, light settings) and 5.9 min (32 k-points) on 32 vCPUs (AMD EPYC).", "The learned potential PET-OMat, finite-difference Hessian to precondition DFT's relaxation (24 atoms): 10 s on 4 vCPUs (AMD EPYC).", "VASP, rev-vdW-DF2 relaxation (24 atoms, 20 k-points, 4 steps): 16 min on 32 vCPUs (AMD EPYC).", "VASP, rev-vdW-DF2 single point with band energies (24 atoms, 32 k-points, bands at 74 k-points): 19 min on 32 vCPUs (AMD EPYC).", "Together these used 23 vCPU-hours."]}}